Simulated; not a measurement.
{"series": "A free film of HfO2 with faces that come from the fluorite cube's {111}, 5 layers of cations thick, with its lattice free, bare", "what_changes": "the phase and its face", "about": "These values are gathered from the members' own records, and the series may have further members that aren't given here. A pair of members is compared in the methods that have both. The methods disagree on it if two put it in opposite orders, each by more than any stated margin, and it's otherwise too close to tell if one is within that margin. Signs are counted likewise. A percentage is null where the mean size is within the margin. Agreement between methods doesn't show that they're right.", "quantities": [{"quantity": "the mean surface energy of its two faces, in J/m²", "methods_and_checks": ["Single points, in VASP unless another code is named, on r²SCAN+rVV10 structures that the learned potential PET-MAD searched, at 0 K with static nuclei. One-shot HSE06 is HSE06's energy and levels on r²SCAN+rVV10's orbitals, without self-consistency. r²SCAN+rVV10's bare surface energies, as means over Wulff shapes, against 17 measured on oxides, nearly all by calorimetry on powders: 28% off on average (our mark is 25%), and 7 are too large in size; the changes between them are 79% off (mark 50%), and 37 of 49 go the right way. This missed our marks. The measurements disagree too: monoclinic ZrO2 has 3.45 J/m² by its heat of solution (Radha et al., 2009), and 1.93 by that of adsorbing water (Drazin and Castro, 2015). r²SCAN+rVV10's shifts of the outer atoms, against 18 from diffraction on TiO2, Al2O3, MgO and ZnO: 64% off on average (our mark is 40%), and 12 are too large in size; 16 of 18 have the right sign. This missed our marks. A search with twice the effort, from another seed, found a lower form, by over 0.02 J/m², in 0 of 40 bare films that keep their phase. The largest gain was 0.00 J/m², or 0% of their mean surface energy. The records give the forms so found, but a film with no such start may have missed as much."], "members": [{"member": "antipolar orthorhombic (Pbca), (211)", "r²SCAN+rVV10": 1.59, "r²SCAN": 1.345, "PBEsol": 1.252, "LDA": 1.445, "one-shot HSE06": 1.197}, {"member": "cubic (Fm-3m), (111)", "note": "It keeps its phase only while its symmetry is held.", "r²SCAN+rVV10": 1.198, "r²SCAN": 0.969, "PBEsol": 0.907, "LDA": 1.08, "one-shot HSE06": 0.846}, {"member": "cubic P-43m (the rhombohedral R3m phase before any strain), (111)", "note": "It keeps its phase only while its symmetry is held. Its cut leaves two unlike faces.", "r²SCAN+rVV10": 1.306, "r²SCAN": 1.085, "PBEsol": 1.015, "LDA": 1.184, "one-shot HSE06": 0.959}, {"member": "monoclinic (P2₁/c), (-111)", "r²SCAN+rVV10": 1.473, "r²SCAN": 1.246, "PBEsol": 1.146, "LDA": 1.316, "one-shot HSE06": 1.105}, {"member": "monoclinic (P2₁/c), (111)", "r²SCAN+rVV10": 1.667, "r²SCAN": 1.437, "PBEsol": 1.345, "LDA": 1.542, "one-shot HSE06": 1.29}, {"member": "non-polar orthorhombic (Pbcn), (111)", "note": "It has left its phase, as it was cut, and its middle fits the monoclinic (P2₁/c) crystal."}, {"member": "polar orthorhombic (Pca2₁), (111)", "note": "Its faces have over 11 μC/cm² of uncancelled charge."}, {"member": "polar orthorhombic (Pmn2₁), (011)", "note": "It has left its phase, as it was cut, and its middle fits the monoclinic (P2₁/c) crystal. DFT relaxed no start in that phase."}, {"member": "polar orthorhombic (Pmn2₁), (110)", "note": "It has left its phase, as it was cut, and its middle fits the tetragonal (P4₂/nmc) crystal."}, {"member": "rhombohedral (R3), (111)", "note": "It has left its phase, as it was cut, and its middle fits the polar orthorhombic (Pca2₁) crystal. DFT relaxed no start in that phase."}, {"member": "tetragonal (P4₂/nmc), (101)", "note": "It has left its phase, as it was cut."}], "agreement": {"margin": 0.02, "all methods": {"on_each_member's_sign": {"agree": 5, "disagree": 0}, "on_each_pair's_order": {"agree": 10, "disagree": 0}}, "r²SCAN against r²SCAN+rVV10": {"on_each_member's_sign": {"agree": 5, "disagree": 0}, "on_each_pair's_order": {"agree": 10, "disagree": 0}, "mean_difference": -0.23, "mean_absolute_difference_as_percent_of_the_mean_size": 15.9, "mean_absolute_difference_in_changes_between_members_as_percent_of_their_mean_size": 4.2}, "PBEsol against r²SCAN+rVV10": {"on_each_member's_sign": {"agree": 5, "disagree": 0}, "on_each_pair's_order": {"agree": 10, "disagree": 0}, "mean_difference": -0.314, "mean_absolute_difference_as_percent_of_the_mean_size": 21.7, "mean_absolute_difference_in_changes_between_members_as_percent_of_their_mean_size": 10.6}, "LDA against r²SCAN+rVV10": {"on_each_member's_sign": {"agree": 5, "disagree": 0}, "on_each_pair's_order": {"agree": 10, "disagree": 0}, "mean_difference": -0.133, "mean_absolute_difference_as_percent_of_the_mean_size": 9.2, "mean_absolute_difference_in_changes_between_members_as_percent_of_their_mean_size": 8.3}, "one-shot HSE06 against r²SCAN+rVV10": {"on_each_member's_sign": {"agree": 5, "disagree": 0}, "on_each_pair's_order": {"agree": 10, "disagree": 0}, "mean_difference": -0.367, "mean_absolute_difference_as_percent_of_the_mean_size": 25.4, "mean_absolute_difference_in_changes_between_members_as_percent_of_their_mean_size": 9.6}}}, {"quantity": "the film's energy over the compound's usual crystal, in meV per cation", "methods_and_checks": ["Single points, in VASP unless another code is named, on r²SCAN+rVV10 structures that the learned potential PET-MAD searched, at 0 K with static nuclei. One-shot HSE06 is HSE06's energy and levels on r²SCAN+rVV10's orbitals, without self-consistency. r²SCAN+rVV10's bare surface energies, as means over Wulff shapes, against 17 measured on oxides, nearly all by calorimetry on powders: 28% off on average (our mark is 25%), and 7 are too large in size; the changes between them are 79% off (mark 50%), and 37 of 49 go the right way. This missed our marks. The measurements disagree too: monoclinic ZrO2 has 3.45 J/m² by its heat of solution (Radha et al., 2009), and 1.93 by that of adsorbing water (Drazin and Castro, 2015). r²SCAN+rVV10's shifts of the outer atoms, against 18 from diffraction on TiO2, Al2O3, MgO and ZnO: 64% off on average (our mark is 40%), and 12 are too large in size; 16 of 18 have the right sign. This missed our marks. A search with twice the effort, from another seed, found a lower form, by over 0.02 J/m², in 0 of 40 bare films that keep their phase. The largest gain was 0.00 J/m², or 0% of their mean surface energy. The records give the forms so found, but a film with no such start may have missed as much."], "members": [{"member": "antipolar orthorhombic (Pbca), (211)", "r²SCAN+rVV10": 467.8, "r²SCAN": 419.8, "PBEsol": 391.9, "LDA": 432.4, "one-shot HSE06": 391.2}, {"member": "cubic (Fm-3m), (111)", "note": "It keeps its phase only while its symmetry is held.", "r²SCAN+rVV10": 532.0, "r²SCAN": 499.3, "PBEsol": 452.5, "LDA": 462.6, "one-shot HSE06": 470.4}, {"member": "cubic P-43m (the rhombohedral R3m phase before any strain), (111)", "note": "It keeps its phase only while its symmetry is held. Its cut leaves two unlike faces.", "r²SCAN+rVV10": 514.1, "r²SCAN": 477.2, "PBEsol": 437.0, "LDA": 455.9, "one-shot HSE06": 450.4}, {"member": "monoclinic (P2₁/c), (-111)", "r²SCAN+rVV10": 400.5, "r²SCAN": 338.8, "PBEsol": 311.5, "LDA": 357.9, "one-shot HSE06": 300.4}, {"member": "monoclinic (P2₁/c), (111)", "r²SCAN+rVV10": 505.5, "r²SCAN": 435.7, "PBEsol": 408.0, "LDA": 467.7, "one-shot HSE06": 391.4}, {"member": "non-polar orthorhombic (Pbcn), (111)", "note": "It has left its phase, as it was cut, and its middle fits the monoclinic (P2₁/c) crystal.", "r²SCAN+rVV10": 505.8, "r²SCAN": 436.0, "PBEsol": 408.4, "LDA": 467.9, "one-shot HSE06": 391.4}, {"member": "polar orthorhombic (Pca2₁), (111)", "note": "Its faces have over 11 μC/cm² of uncancelled charge.", "r²SCAN+rVV10": 529.0, "r²SCAN": 476.8, "PBEsol": 449.7, "LDA": 494.8, "one-shot HSE06": 444.3}, {"member": "polar orthorhombic (Pmn2₁), (011)", "note": "It has left its phase, as it was cut, and its middle fits the monoclinic (P2₁/c) crystal. DFT relaxed no start in that phase.", "r²SCAN+rVV10": 400.2, "r²SCAN": 338.5, "PBEsol": 311.2, "LDA": 357.8, "one-shot HSE06": 300.3}, {"member": "polar orthorhombic (Pmn2₁), (110)", "note": "It has left its phase, as it was cut, and its middle fits the tetragonal (P4₂/nmc) crystal.", "r²SCAN+rVV10": 512.0, "r²SCAN": 473.8, "PBEsol": 435.1, "LDA": 455.3, "one-shot HSE06": 446.0}, {"member": "rhombohedral (R3), (111)", "note": "It has left its phase, as it was cut, and its middle fits the polar orthorhombic (Pca2₁) crystal. DFT relaxed no start in that phase.", "r²SCAN+rVV10": 528.9, "r²SCAN": 476.7, "PBEsol": 449.6, "LDA": 494.7, "one-shot HSE06": 444.9}, {"member": "tetragonal (P4₂/nmc), (101)", "note": "It has left its phase, as it was cut.", "r²SCAN+rVV10": 434.9, "r²SCAN": 384.6, "PBEsol": 350.5, "LDA": 392.5, "one-shot HSE06": 349.3}], "agreement": {"margin": 3.0, "all methods": {"on_each_member's_sign": {"agree": 11, "disagree": 0}, "on_each_pair's_order": {"agree": 37, "disagree": 10, "too_close_to_tell": 8}}, "r²SCAN against r²SCAN+rVV10": {"on_each_member's_sign": {"agree": 11, "disagree": 0}, "on_each_pair's_order": {"agree": 46, "disagree": 0, "too_close_to_tell": 9}, "mean_difference": -52.1, "mean_absolute_difference_as_percent_of_the_mean_size": 10.8, "mean_absolute_difference_in_changes_between_members_as_percent_of_their_mean_size": 26.8}, "PBEsol against r²SCAN+rVV10": {"on_each_member's_sign": {"agree": 11, "disagree": 0}, "on_each_pair's_order": {"agree": 49, "disagree": 0, "too_close_to_tell": 6}, "mean_difference": -84.1, "mean_absolute_difference_as_percent_of_the_mean_size": 17.4, "mean_absolute_difference_in_changes_between_members_as_percent_of_their_mean_size": 16.1}, "LDA against r²SCAN+rVV10": {"on_each_member's_sign": {"agree": 11, "disagree": 0}, "on_each_pair's_order": {"agree": 43, "disagree": 7, "too_close_to_tell": 5}, "mean_difference": -44.7, "mean_absolute_difference_as_percent_of_the_mean_size": 9.2, "mean_absolute_difference_in_changes_between_members_as_percent_of_their_mean_size": 22.5}, "one-shot HSE06 against r²SCAN+rVV10": {"on_each_member's_sign": {"agree": 11, "disagree": 0}, "on_each_pair's_order": {"agree": 44, "disagree": 2, "too_close_to_tell": 9}, "mean_difference": -86.4, "mean_absolute_difference_as_percent_of_the_mean_size": 17.8, "mean_absolute_difference_in_changes_between_members_as_percent_of_their_mean_size": 39.6}}}, {"quantity": "the film's gap, in eV", "methods_and_checks": ["Single points, in VASP unless another code is named, on r²SCAN+rVV10 structures that the learned potential PET-MAD searched, at 0 K with static nuclei. One-shot HSE06 is HSE06's energy and levels on r²SCAN+rVV10's orbitals, without self-consistency. The crystals' ionisation energies in HSE06, one-shot or self-consistent, against 9 from photoemission on oxides and GaN: 7% off on average (our mark is 10%), and 3 are too large in size; the changes between them are 71% off (mark 50%), and 24 of 27 go the right way. This missed our marks. A search with twice the effort, from another seed, found a lower form, by over 0.02 J/m², in 0 of 40 bare films that keep their phase. The largest gain was 0.00 J/m², or 0% of their mean surface energy. The records give the forms so found, but a film with no such start may have missed as much. One-shot gaps are wider than self-consistent ones by 10% in TiO2, 32% in CeO2, and within 5% of them in our other compounds that had both."], "members": [{"member": "antipolar orthorhombic (Pbca), (211)", "r²SCAN+rVV10": 4.35, "one-shot HSE06": 5.57}, {"member": "cubic (Fm-3m), (111)", "note": "It keeps its phase only while its symmetry is held.", "r²SCAN+rVV10": 4.57, "one-shot HSE06": 5.74}, {"member": "cubic P-43m (the rhombohedral R3m phase before any strain), (111)", "note": "It keeps its phase only while its symmetry is held. Its cut leaves two unlike faces.", "r²SCAN+rVV10": 4.56, "one-shot HSE06": 5.82}, {"member": "monoclinic (P2₁/c), (-111)", "r²SCAN+rVV10": 4.18, "one-shot HSE06": 5.4}, {"member": "monoclinic (P2₁/c), (111)", "r²SCAN+rVV10": 4.59, "one-shot HSE06": 5.8}, {"member": "non-polar orthorhombic (Pbcn), (111)", "note": "It has left its phase, as it was cut, and its middle fits the monoclinic (P2₁/c) crystal.", "r²SCAN+rVV10": 4.58, "one-shot HSE06": 5.8}, {"member": "polar orthorhombic (Pca2₁), (111)", "note": "Its faces have over 11 μC/cm² of uncancelled charge.", "r²SCAN+rVV10": 2.85, "one-shot HSE06": 4.01}, {"member": "polar orthorhombic (Pmn2₁), (011)", "note": "It has left its phase, as it was cut, and its middle fits the monoclinic (P2₁/c) crystal. DFT relaxed no start in that phase.", "r²SCAN+rVV10": 4.18, "one-shot HSE06": 5.4}, {"member": "polar orthorhombic (Pmn2₁), (110)", "note": "It has left its phase, as it was cut, and its middle fits the tetragonal (P4₂/nmc) crystal.", "r²SCAN+rVV10": 4.89, "one-shot HSE06": 6.09}, {"member": "rhombohedral (R3), (111)", "note": "It has left its phase, as it was cut, and its middle fits the polar orthorhombic (Pca2₁) crystal. DFT relaxed no start in that phase.", "r²SCAN+rVV10": 2.84, "one-shot HSE06": 4.0}, {"member": "tetragonal (P4₂/nmc), (101)", "note": "It has left its phase, as it was cut.", "r²SCAN+rVV10": 4.85, "one-shot HSE06": 6.01}], "agreement": {"margin": 0.05, "one-shot HSE06 against r²SCAN+rVV10": {"on_each_member's_sign": {"agree": 11, "disagree": 0}, "on_each_pair's_order": {"agree": 46, "disagree": 0, "too_close_to_tell": 9}, "mean_difference": 1.2, "mean_absolute_difference_as_percent_of_the_mean_size": 28.4, "mean_absolute_difference_in_changes_between_members_as_percent_of_their_mean_size": 5.1}}}, {"quantity": "the crystal's ionisation energy through the film's faces, as their mean, in eV", "methods_and_checks": ["Single points, in VASP unless another code is named, on r²SCAN+rVV10 structures that the learned potential PET-MAD searched, at 0 K with static nuclei. One-shot HSE06 is HSE06's energy and levels on r²SCAN+rVV10's orbitals, without self-consistency. The crystals' ionisation energies in HSE06, one-shot or self-consistent, against 9 from photoemission on oxides and GaN: 7% off on average (our mark is 10%), and 3 are too large in size; the changes between them are 71% off (mark 50%), and 24 of 27 go the right way. This missed our marks. A search with twice the effort, from another seed, found a lower form, by over 0.02 J/m², in 0 of 40 bare films that keep their phase. The largest gain was 0.00 J/m², or 0% of their mean surface energy. The records give the forms so found, but a film with no such start may have missed as much. One-shot gaps are wider than self-consistent ones by 10% in TiO2, 32% in CeO2, and within 5% of them in our other compounds that had both."], "members": [{"member": "antipolar orthorhombic (Pbca), (211)", "r²SCAN+rVV10": 7.61, "one-shot HSE06": 8.36}, {"member": "cubic (Fm-3m), (111)", "note": "It keeps its phase only while its symmetry is held.", "r²SCAN+rVV10": 7.27, "one-shot HSE06": 7.97}, {"member": "cubic P-43m (the rhombohedral R3m phase before any strain), (111)", "note": "It keeps its phase only while its symmetry is held. Its cut leaves two unlike faces.", "r²SCAN+rVV10": 7.61, "one-shot HSE06": 8.31}, {"member": "monoclinic (P2₁/c), (-111)", "r²SCAN+rVV10": 7.28, "one-shot HSE06": 8.02}, {"member": "monoclinic (P2₁/c), (111)", "r²SCAN+rVV10": 7.34, "one-shot HSE06": 8.08}, {"member": "non-polar orthorhombic (Pbcn), (111)", "note": "It has left its phase, as it was cut, and its middle fits the monoclinic (P2₁/c) crystal."}, {"member": "polar orthorhombic (Pca2₁), (111)", "note": "Its faces have over 11 μC/cm² of uncancelled charge."}, {"member": "polar orthorhombic (Pmn2₁), (011)", "note": "It has left its phase, as it was cut, and its middle fits the monoclinic (P2₁/c) crystal. DFT relaxed no start in that phase."}, {"member": "polar orthorhombic (Pmn2₁), (110)", "note": "It has left its phase, as it was cut, and its middle fits the tetragonal (P4₂/nmc) crystal."}, {"member": "rhombohedral (R3), (111)", "note": "It has left its phase, as it was cut, and its middle fits the polar orthorhombic (Pca2₁) crystal. DFT relaxed no start in that phase."}, {"member": "tetragonal (P4₂/nmc), (101)", "note": "It has left its phase, as it was cut."}], "agreement": {"margin": 0.05, "one-shot HSE06 against r²SCAN+rVV10": {"on_each_member's_sign": {"agree": 5, "disagree": 0}, "on_each_pair's_order": {"agree": 8, "disagree": 0, "too_close_to_tell": 2}, "mean_difference": 0.726, "mean_absolute_difference_as_percent_of_the_mean_size": 9.8, "mean_absolute_difference_in_changes_between_members_as_percent_of_their_mean_size": 13.9}}}, {"quantity": "the mean strain of the free lattice, in per cent", "methods_and_checks": ["Single points, in VASP unless another code is named, on r²SCAN+rVV10 structures that the learned potential PET-MAD searched, at 0 K with static nuclei. One-shot HSE06 is HSE06's energy and levels on r²SCAN+rVV10's orbitals, without self-consistency. It hasn't been checked against measurements. A search with twice the effort, from another seed, found a lower form, by over 0.02 J/m², in 0 of 40 bare films that keep their phase. The largest gain was 0.00 J/m², or 0% of their mean surface energy. The records give the forms so found, but a film with no such start may have missed as much."], "members": [{"member": "antipolar orthorhombic (Pbca), (211)", "r²SCAN+rVV10": -1.25}, {"member": "cubic (Fm-3m), (111)", "note": "It keeps its phase only while its symmetry is held.", "r²SCAN+rVV10": -2.36}, {"member": "cubic P-43m (the rhombohedral R3m phase before any strain), (111)", "note": "It keeps its phase only while its symmetry is held. Its cut leaves two unlike faces.", "r²SCAN+rVV10": -3.18}, {"member": "monoclinic (P2₁/c), (-111)", "r²SCAN+rVV10": -0.89}, {"member": "monoclinic (P2₁/c), (111)", "r²SCAN+rVV10": -1.1}, {"member": "non-polar orthorhombic (Pbcn), (111)", "note": "It has left its phase, as it was cut, and its middle fits the monoclinic (P2₁/c) crystal.", "r²SCAN+rVV10": -0.54}, {"member": "polar orthorhombic (Pca2₁), (111)", "note": "Its faces have over 11 μC/cm² of uncancelled charge.", "r²SCAN+rVV10": -1.13}, {"member": "polar orthorhombic (Pmn2₁), (011)", "note": "It has left its phase, as it was cut, and its middle fits the monoclinic (P2₁/c) crystal. DFT relaxed no start in that phase.", "r²SCAN+rVV10": -0.73}, {"member": "polar orthorhombic (Pmn2₁), (110)", "note": "It has left its phase, as it was cut, and its middle fits the tetragonal (P4₂/nmc) crystal.", "r²SCAN+rVV10": -5.23}, {"member": "rhombohedral (R3), (111)", "note": "It has left its phase, as it was cut, and its middle fits the polar orthorhombic (Pca2₁) crystal. DFT relaxed no start in that phase.", "r²SCAN+rVV10": -0.16}, {"member": "tetragonal (P4₂/nmc), (101)", "note": "It has left its phase, as it was cut.", "r²SCAN+rVV10": -7.3}]}, {"quantity": "the vacuum's level beside the polarisation's negative face, over that beside its positive one, in eV", "methods_and_checks": ["Single points, in VASP unless another code is named, on r²SCAN+rVV10 structures that the learned potential PET-MAD searched, at 0 K with static nuclei. One-shot HSE06 is HSE06's energy and levels on r²SCAN+rVV10's orbitals, without self-consistency. It hasn't been checked against measurements. A search with twice the effort, from another seed, found a lower form, by over 0.02 J/m², in 0 of 40 bare films that keep their phase. The largest gain was 0.00 J/m², or 0% of their mean surface energy. The records give the forms so found, but a film with no such start may have missed as much."], "members": [{"member": "polar orthorhombic (Pca2₁), (111)", "note": "Its faces have over 11 μC/cm² of uncancelled charge.", "r²SCAN+rVV10": 2.4, "r²SCAN": 2.4, "PBEsol": 2.18, "LDA": 2.17}, {"member": "polar orthorhombic (Pmn2₁), (011)", "note": "It has left its phase, as it was cut, and its middle fits the monoclinic (P2₁/c) crystal. DFT relaxed no start in that phase.", "r²SCAN+rVV10": 0.0, "r²SCAN": 0.0, "PBEsol": 0.0, "LDA": 0.0}, {"member": "rhombohedral (R3), (111)", "note": "It has left its phase, as it was cut, and its middle fits the polar orthorhombic (Pca2₁) crystal. DFT relaxed no start in that phase.", "r²SCAN+rVV10": 2.41, "r²SCAN": 2.41, "PBEsol": 2.18, "LDA": 2.18}], "agreement": {"margin": 0.05, "all methods": {"on_each_member's_sign": {"agree": 2, "disagree": 0, "too_close_to_tell": 1}, "on_each_pair's_order": {"agree": 2, "disagree": 0, "too_close_to_tell": 1}}, "r²SCAN against r²SCAN+rVV10": {"on_each_member's_sign": {"agree": 2, "disagree": 0, "too_close_to_tell": 1}, "on_each_pair's_order": {"agree": 2, "disagree": 0, "too_close_to_tell": 1}, "mean_difference": 0.0, "mean_absolute_difference_as_percent_of_the_mean_size": 0.0, "mean_absolute_difference_in_changes_between_members_as_percent_of_their_mean_size": 0.0}, "PBEsol against r²SCAN+rVV10": {"on_each_member's_sign": {"agree": 2, "disagree": 0, "too_close_to_tell": 1}, "on_each_pair's_order": {"agree": 2, "disagree": 0, "too_close_to_tell": 1}, "mean_difference": -0.15, "mean_absolute_difference_as_percent_of_the_mean_size": 9.4, "mean_absolute_difference_in_changes_between_members_as_percent_of_their_mean_size": 9.5}, "LDA against r²SCAN+rVV10": {"on_each_member's_sign": {"agree": 2, "disagree": 0, "too_close_to_tell": 1}, "on_each_pair's_order": {"agree": 2, "disagree": 0, "too_close_to_tell": 1}, "mean_difference": -0.153, "mean_absolute_difference_as_percent_of_the_mean_size": 9.6, "mean_absolute_difference_in_changes_between_members_as_percent_of_their_mean_size": 9.5}}}]}